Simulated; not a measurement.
{"formula": "In7Ga2Bi2", "space_group": "C2/m", "property": "electric field gradients and quadrupole couplings", "method": {"name": "r²SCAN", "program": "dft", "known_error": "In our tests on 74 crystals, 83 quadrupole couplings of various elements lay typically 10% from the measured ones, and within 25% four times in five, though small ones can be far off."}, "notes": ["The gradients are for atoms at rest. Vzz is the tensor's principal value of largest size. A coupling is the size of eQVzz/h, for the isotope's tabulated quadrupole moment Q (Stone, IAEA, INDC(NDS)-0833, 2021, and for Bi arXiv:2503.19488). A site's number counts its element's sites in the structure's order. The gradients are calculated with harder PAW data than usual, which can change the gradients at elements other than Bi by about a tenth.", "Spin–orbit coupling is left out, which can move the gradients at and beside In and Bi. In our tests it moved some heavy elements' by next to nothing, and Bi's in Bi₂Se₃ by over half."], "caution": "Some of these results are doubtful; see the notes after them.", "values": {"sites": {"In1": {"Vzz_1e21_V_per_m2": -5.36, "asymmetry": 0.79, "isotope": "115In", "quadrupole_coupling_size_MHz": 100, "highest_NQR_line_MHz": 15.8}, "In2": {"Vzz_1e21_V_per_m2": -4.88, "asymmetry": 0.86, "isotope": "115In", "quadrupole_coupling_size_MHz": 91.1, "highest_NQR_line_MHz": 14.2}, "In3": {"Vzz_1e21_V_per_m2": 3.29, "asymmetry": 0.65, "isotope": "115In", "quadrupole_coupling_size_MHz": 61.3, "highest_NQR_line_MHz": 9.86}, "Ga": {"Vzz_1e21_V_per_m2": 1.44, "asymmetry": 0.65, "isotope": "69Ga", "quadrupole_coupling_size_MHz": 5.94, "highest_NQR_line_MHz": 3.17}, "Bi": {"Vzz_1e21_V_per_m2": 19.4, "asymmetry": 0.08, "Vzz_axis": "at 68° to its shortest bond (to Ga)", "isotope": "209Bi", "quadrupole_coupling_size_MHz": 198, "highest_NQR_line_MHz": 33.0}}}, "structure": {"cell": {"a": 7.032, "b": 8.962, "c": 9.298, "beta": 97.28}, "sites": [["In", "2a", 0, 0, 0], ["In", "4i", 0.2339, 0, 0.7303], ["In", "8j", 0.1103, 0.3188, 0.8592], ["Ga", "4i", 0.1887, 0, 0.3594], ["Bi", "4h", 0, 0.2692, 0.5]], "relaxed_in": "r²SCAN", "starting_structure": "a calculated one from the Alexandria database"}, "ground_state": {"method": "r²SCAN", "program": "dft", "energy_above_hull_meV_per_atom": 113, "magnetic_order": "none"}, "notes_on_the_results": {"notes": ["At Bi, a coarser mesh of k-points changes the gradient by 10%.", "By Löwdin's projections, Bi's p orbital along the axis of Vzz holds 0.93 electrons, and the two across it 0.99 each on average. These counts move charge from anions to cations, so they compare only between sites with like neighbours, and to about 0.03 electron. In our tests an imbalance of under 0.2 electron followed the gradient poorly.", "At In1, In2, In3 and Ga, a coarser mesh of k-points may change the gradient by up to a quarter, or by 0.04 × 10²¹ V/m² where it is small.", "Where the asymmetry is near 1, Vzz's sign and axis say little."]}, "run_times": {"this_property": ["r²SCAN single point with electric field gradients, 2 runs (11 atoms, 800 eV cutoff): 25 s (336 k-points) and 85 s (648 k-points) on 16 vCPUs (AMD EPYC).", "r²SCAN single point (11 atoms, 336 k-points): 22 s on 16 vCPUs (AMD EPYC).", "Together these used 35 vCPU-minutes."]}}